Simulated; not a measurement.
{"material": "Si₀.₅Ge₀.₅/Si₀.₈₁₂₅Ge₀.₁₈₇₅ on Ge(001)", "family": "junctions of silicon, germanium and tin", "design": {"substrate": "Ge", "face": "001", "first": "Si0.5Ge0.5", "second": "Si0.8125Ge0.1875"}, "junction": "Si₀.₅Ge₀.₅/Si₀.₈₁₂₅Ge₀.₁₈₇₅ on Ge(001)", "substrate": "Ge", "face": "001", "method": "VASP. Each layer is strained to the substrate's lattice and relaxed in r²SCAN+rVV10. Its band edges are HSE06's, plus the shift that spin–orbit coupling gives the valence edge in r²SCAN. A superlattice of the two, relaxed in r²SCAN, lines them up. An alloy's conduction edge is the centre of its lowest unfolded valley. Its valence edge comes from the centre of its cell's three top levels, split again by the standard three-band formula, with its parents' calculated splitting under this strain and the cell's own strength of spin–orbit coupling.", "check_against_measurements": {"summary": "Against 19 measured junctions on (001), the barrier for holes missed by 0.10 eV on average, which passed narrowly. Most were measured by only one laboratory each, 17 have pure silicon as one side, and only three differ in tin, by up to 10%. The four barriers for electrons all join silicon to alloys with at most 35% germanium, so those in germanium-rich or tin alloys are unchecked, as are junctions of germanium with its tin alloys, the (110) face and the gaps.", "properties": {"barrier for holes": {"bar": "met", "least_change_taken_as_resolved": "0.2 eV"}, "barrier for electrons": {"bar": "missed, with only four measured junctions against the six needed, though those were 0.05 eV off on average", "least_change_taken_as_resolved": "0.2 eV"}}}, "limits": "The atoms are at rest and the interfaces abrupt. Each layer is taken as coherent and uniform, whether or not it could be grown so. This method's gaps are mostly too small, by up to about 0.3 eV in cubic III–V compounds, 0.5 in cubic II–VI ones and 0.9 in ZnO, so it can close a narrow gap that is really open. Against the centre of the top levels in cells of 256 atoms, in r²SCAN without spin–orbit coupling, an alloy's valence edge was mostly within 0.04 eV, but up to 0.12 too low in alloys of very unlike anions, whose highest, partly localised level lay up to 0.18 above it. The small cell also mixes the valleys, so the conduction edge can lie 0.3 eV above the cell's lowest level, and is then uncertain by about 0.1.", "definition": "A barrier is the step in energy that a carrier meets in passing from the first layer into the second, as the mean of the superlattice's two interfaces. For electrons it is the second layer's conduction edge less the first's, and for holes the first layer's valence edge less the second's.", "barriers_eV": {"HSE06": {"electrons": -0.293, "holes": 0.124}, "HSE06 with spin–orbit coupling": {"electrons": -0.293, "holes": 0.138}}, "alignment_as_calculated": "of type II, with electrons in the second layer and holes in the first, whose edges lie 0.37 eV apart, though its smaller barrier is near enough to zero for the method's error to change the type", "first_layer": {"material": "Si0.5Ge0.5", "cell": "one special quasirandom structure of 32 atoms", "unstrained_a_by_Vegards_law_A": 5.541, "mean_strain_in_plane_percent": 1.97, "strain_along_growth_axis_percent": -1.7, "mean_tensile_stress_in_plane_GPa": 3.3, "mean_bond_lengths_A": {"Ge–Ge": 2.46, "Si–Ge": 2.417, "Si–Si": 2.378}, "band_gap_eV": {"HSE06": 0.687, "HSE06 with spin–orbit coupling": 0.668}, "HSE06_valleys_above_conduction_edge_eV": {"Δ": [0.37, 0.37, 0.0], "X": [0.49, 0.49, 0.16], "L": [0.5, 0.5, 0.49, 0.49], "Γ": [1.38]}, "splitting_of_top_two_valence_bands_from_its_parents_under_this_strain_eV": 0.217, "small_cells_own_highest_level_above_the_valence_edge_eV": -0.006, "structure_before_relaxing": {"cell_A": [[7.99, 0.0, 0.0], [0.0, 7.99, 0.0], [0.0, 0.0, 10.881]], "symbols": ["Ge", "Si", "Ge", "Ge", "Ge", "Ge", "Si", "Ge", "Si", "Si", "Si", "Ge", "Si", "Ge", "Ge", "Ge", "Ge", "Si", "Si", "Si", "Ge", "Ge", "Ge", "Si", "Si", "Si", "Ge", "Si", "Si", "Ge", "Si", "Si"], "positions_A": [[0.0, 0.0, 0.68], [1.998, 0.0, 2.04], [1.998, 1.998, 3.4], [0.0, 1.998, 4.76], [0.0, 0.0, 6.121], [1.998, 0.0, 7.481], [1.998, 1.998, 8.841], [0.0, 1.998, 10.201], [0.0, 3.995, 0.68], [1.998, 3.995, 2.04], [1.998, 5.993, 3.4], [0.0, 5.993, 4.76], [0.0, 3.995, 6.121], [1.998, 3.995, 7.481], [1.998, 5.993, 8.841], [0.0, 5.993, 10.201], [3.995, 0.0, 0.68], [5.993, 0.0, 2.04], [5.993, 1.998, 3.4], [3.995, 1.998, 4.76], [3.995, 0.0, 6.121], [5.993, 0.0, 7.481], [5.993, 1.998, 8.841], [3.995, 1.998, 10.201], [3.995, 3.995, 0.68], [5.993, 3.995, 2.04], [5.993, 5.993, 3.4], [3.995, 5.993, 4.76], [3.995, 3.995, 6.121], [5.993, 3.995, 7.481], [5.993, 5.993, 8.841], [3.995, 5.993, 10.201]]}, "structure_after_relaxing": {"cell_A": [[7.99, 0.0, 0.0], [0.0, 7.99, 0.0], [0.0, 0.0, 10.894]], "symbols": ["Ge", "Si", "Ge", "Ge", "Ge", "Ge", "Si", "Ge", "Si", "Si", "Si", "Ge", "Si", "Ge", "Ge", "Ge", "Ge", "Si", "Si", "Si", "Ge", "Ge", "Ge", "Si", "Si", "Si", "Ge", "Si", "Si", "Ge", "Si", "Si"], "positions_A": [[0.0, 0.0, 0.74], [2.014, -0.028, 2.07], [2.028, 2.013, 3.378], [-0.031, 2.029, 4.745], [0.0, -0.0, 6.132], [2.016, 0.031, 7.519], [2.029, 2.015, 8.878], [0.031, 2.028, 10.237], [-0.0, 3.995, 0.733], [2.012, 4.024, 2.015], [2.029, 5.978, 3.378], [0.031, 5.961, 4.745], [0.0, 3.995, 6.128], [2.013, 3.964, 7.46], [2.028, 5.976, 8.878], [-0.031, 5.962, 10.237], [3.995, -0.0, 0.68], [5.976, 0.028, 2.07], [5.962, 2.013, 3.378], [4.023, 2.028, 4.743], [3.995, -0.0, 6.072], [5.975, -0.031, 7.519], [5.962, 2.015, 8.878], [3.966, 2.028, 10.234], [3.995, 3.995, 0.679], [5.978, 3.966, 2.015], [5.962, 5.977, 3.378], [3.967, 5.962, 4.743], [3.995, 3.995, 6.073], [5.977, 4.026, 7.46], [5.962, 5.976, 8.878], [4.024, 5.962, 10.234]]}}, "second_layer": {"material": "Si0.8125Ge0.1875", "cell": "one special quasirandom structure of 32 atoms", "unstrained_a_by_Vegards_law_A": 5.473, "mean_strain_in_plane_percent": 3.23, "strain_along_growth_axis_percent": -2.65, "mean_tensile_stress_in_plane_GPa": 5.3, "mean_bond_lengths_A": {"Ge–Ge": 2.467, "Si–Ge": 2.422, "Si–Si": 2.388}, "band_gap_eV": {"HSE06": 0.518, "HSE06 with spin–orbit coupling": 0.513}, "HSE06_valleys_above_conduction_edge_eV": {"Δ": [0.54, 0.54, 0.0], "X": [0.61, 0.62, 0.19], "L": [0.9, 0.89, 0.89, 0.9], "Γ": [2.26]}, "splitting_of_top_two_valence_bands_from_its_parents_under_this_strain_eV": 0.383, "small_cells_own_highest_level_above_the_valence_edge_eV": -0.007, "structure_before_relaxing": {"cell_A": [[7.99, 0.0, 0.0], [0.0, 7.99, 0.0], [0.0, 0.0, 10.623]], "symbols": ["Si", "Si", "Si", "Si", "Si", "Si", "Ge", "Si", "Si", "Ge", "Si", "Si", "Si", "Si", "Si", "Si", "Si", "Ge", "Ge", "Si", "Si", "Si", "Si", "Ge", "Si", "Si", "Si", "Si", "Si", "Si", "Si", "Ge"], "positions_A": [[0.0, 0.0, 0.664], [1.998, 0.0, 1.992], [1.998, 1.998, 3.32], [0.0, 1.998, 4.648], [0.0, 0.0, 5.976], [1.998, 0.0, 7.304], [1.998, 1.998, 8.631], [0.0, 1.998, 9.959], [0.0, 3.995, 0.664], [1.998, 3.995, 1.992], [1.998, 5.993, 3.32], [0.0, 5.993, 4.648], [0.0, 3.995, 5.976], [1.998, 3.995, 7.304], [1.998, 5.993, 8.631], [0.0, 5.993, 9.959], [3.995, 0.0, 0.664], [5.993, 0.0, 1.992], [5.993, 1.998, 3.32], [3.995, 1.998, 4.648], [3.995, 0.0, 5.976], [5.993, 0.0, 7.304], [5.993, 1.998, 8.631], [3.995, 1.998, 9.959], [3.995, 3.995, 0.664], [5.993, 3.995, 1.992], [5.993, 5.993, 3.32], [3.995, 5.993, 4.648], [3.995, 3.995, 5.976], [5.993, 3.995, 7.304], [5.993, 5.993, 8.631], [3.995, 5.993, 9.959]]}, "structure_after_relaxing": {"cell_A": [[7.99, 0.0, 0.0], [0.0, 7.99, 0.0], [0.0, 0.0, 10.656]], "symbols": ["Si", "Si", "Si", "Si", "Si", "Si", "Ge", "Si", "Si", "Ge", "Si", "Si", "Si", "Si", "Si", "Si", "Si", "Ge", "Ge", "Si", "Si", "Si", "Si", "Ge", "Si", "Si", "Si", "Si", "Si", "Si", "Si", "Ge"], "positions_A": [[0.024, -0.006, 0.645], [1.991, -0.001, 2.008], [1.994, 1.973, 3.356], [0.026, 1.997, 4.693], [-0.003, -0.008, 5.988], [1.99, -0.029, 7.301], [1.97, 2.001, 8.632], [-0.026, 1.998, 10.0], [-0.026, 4.003, 0.645], [1.99, 3.995, 2.008], [1.994, 6.017, 3.354], [-0.003, 5.992, 4.665], [0.005, 4.002, 5.988], [1.99, 4.024, 7.301], [1.972, 5.989, 8.633], [0.003, 5.993, 9.973], [3.972, -0.007, 0.687], [6.0, -0.03, 1.993], [5.995, 2.024, 3.358], [3.969, 1.997, 4.695], [3.998, -0.008, 6.0], [6.001, -0.001, 7.316], [6.019, 1.994, 8.634], [4.022, 1.998, 10.003], [4.02, 4.004, 0.686], [5.999, 4.024, 1.994], [5.996, 5.968, 3.354], [3.998, 5.992, 4.667], [3.991, 4.002, 6.0], [6.001, 3.996, 7.316], [6.018, 5.996, 8.633], [3.992, 5.993, 9.975]]}}, "superlattice_before_relaxing": {"cell_A": [[7.99, 0.0, 0.0], [0.0, 7.99, 0.0], [0.0, 0.0, 32.326]], "symbols": ["Ge", "Si", "Ge", "Ge", "Ge", "Ge", "Si", "Ge", "Si", "Si", "Si", "Ge", "Si", "Ge", "Ge", "Ge", "Ge", "Si", "Si", "Si", "Ge", "Ge", "Ge", "Si", "Si", "Si", "Ge", "Si", "Si", "Ge", "Si", "Si", "Ge", "Si", "Ge", "Ge", "Si", "Si", "Si", "Ge", "Ge", "Si", "Si", "Si", "Si", "Si", "Ge", "Si", "Si", "Si", "Si", "Si", "Si", "Si", "Ge", "Si", "Si", "Ge", "Si", "Si", "Si", "Si", "Si", "Si", "Si", "Ge", "Ge", "Si", "Si", "Si", "Si", "Ge", "Si", "Si", "Si", "Si", "Si", "Si", "Si", "Ge", "Si", "Si", "Si", "Si", "Si", "Ge", "Si", "Si", "Si", "Ge", "Ge", "Si", "Si", "Si", "Si", "Si"], "positions_A": [[0.0, 0.0, 0.74], [2.014, 7.962, 2.07], [2.028, 2.013, 3.378], [7.959, 2.029, 4.745], [0.0, 7.99, 6.132], [2.016, 0.031, 7.519], [2.029, 2.015, 8.878], [0.031, 2.028, 10.237], [0.0, 3.995, 0.733], [2.012, 4.024, 2.015], [2.029, 5.978, 3.378], [0.031, 5.961, 4.745], [0.0, 3.995, 6.128], [2.013, 3.964, 7.46], [2.028, 5.976, 8.878], [7.959, 5.962, 10.237], [3.995, 7.99, 0.68], [5.976, 0.028, 2.07], [5.962, 2.013, 3.378], [4.023, 2.028, 4.743], [3.995, 0.0, 6.072], [5.975, 7.96, 7.519], [5.962, 2.015, 8.878], [3.966, 2.028, 10.234], [3.995, 3.995, 0.679], [5.978, 3.966, 2.015], [5.962, 5.977, 3.378], [3.967, 5.962, 4.743], [3.995, 3.995, 6.073], [5.977, 4.026, 7.46], [5.962, 5.976, 8.878], [4.024, 5.962, 10.234], [0.0, 0.0, 11.634], [2.014, 7.962, 12.964], [2.028, 2.013, 14.272], [7.959, 2.029, 15.639], [0.0, 3.995, 11.627], [2.012, 4.024, 12.91], [2.029, 5.978, 14.272], [0.031, 5.961, 15.639], [3.995, 7.99, 11.574], [5.976, 0.028, 12.964], [5.962, 2.013, 14.272], [4.023, 2.028, 15.637], [3.995, 3.995, 11.573], [5.978, 3.966, 12.91], [5.962, 5.977, 14.272], [3.967, 5.962, 15.637], [0.024, 7.984, 16.987], [1.991, 7.99, 18.349], [1.994, 1.973, 19.697], [0.026, 1.997, 21.034], [7.988, 7.982, 22.329], [1.99, 7.961, 23.642], [1.97, 2.001, 24.974], [7.965, 1.998, 26.341], [7.964, 4.003, 16.987], [1.99, 3.995, 18.349], [1.994, 6.017, 19.695], [7.988, 5.992, 21.007], [0.005, 4.002, 22.329], [1.99, 4.024, 23.643], [1.972, 5.989, 24.974], [0.003, 5.993, 26.315], [3.972, 7.983, 17.028], [6.0, 7.961, 18.334], [5.995, 2.024, 19.699], [3.969, 1.997, 21.036], [3.998, 7.982, 22.342], [6.001, 7.99, 23.657], [6.019, 1.994, 24.975], [4.022, 1.998, 26.344], [4.02, 4.004, 17.028], [5.999, 4.024, 18.335], [5.996, 5.968, 19.696], [3.998, 5.992, 21.008], [3.991, 4.002, 22.342], [6.001, 3.996, 23.657], [6.018, 5.996, 24.974], [3.992, 5.993, 26.316], [0.024, 7.984, 27.643], [1.991, 7.99, 29.006], [1.994, 1.973, 30.353], [0.026, 1.997, 31.69], [7.964, 4.003, 27.643], [1.99, 3.995, 29.005], [1.994, 6.017, 30.351], [7.988, 5.992, 31.663], [3.972, 7.983, 27.684], [6.0, 7.961, 28.991], [5.995, 2.024, 30.356], [3.969, 1.997, 31.692], [4.02, 4.004, 27.684], [5.999, 4.024, 28.991], [5.996, 5.968, 30.352], [3.998, 5.992, 31.665]]}, "superlattice_after_relaxing": {"cell_A": [[7.99, 0.0, 0.0], [0.0, 7.99, 0.0], [0.0, 0.0, 32.326]], "symbols": ["Ge", "Si", "Ge", "Ge", "Ge", "Ge", "Si", "Ge", "Si", "Si", "Si", "Ge", "Si", "Ge", "Ge", "Ge", "Ge", "Si", "Si", "Si", "Ge", "Ge", "Ge", "Si", "Si", "Si", "Ge", "Si", "Si", "Ge", "Si", "Si", "Ge", "Si", "Ge", "Ge", "Si", "Si", "Si", "Ge", "Ge", "Si", "Si", "Si", "Si", "Si", "Ge", "Si", "Si", "Si", "Si", "Si", "Si", "Si", "Ge", "Si", "Si", "Ge", "Si", "Si", "Si", "Si", "Si", "Si", "Si", "Ge", "Ge", "Si", "Si", "Si", "Si", "Ge", "Si", "Si", "Si", "Si", "Si", "Si", "Si", "Ge", "Si", "Si", "Si", "Si", "Si", "Ge", "Si", "Si", "Si", "Ge", "Ge", "Si", "Si", "Si", "Si", "Si"], "positions_A": [[0.0, -0.004, 0.717], [2.007, 7.962, 2.068], [2.024, 2.012, 3.377], [7.956, 2.029, 4.745], [-0.002, 7.991, 6.136], [2.017, 0.032, 7.524], [2.03, 2.017, 8.885], [0.031, 2.032, 10.247], [0.012, 3.998, 0.701], [2.007, 4.023, 2.017], [2.025, 5.978, 3.376], [0.031, 5.961, 4.748], [-0.001, 3.994, 6.13], [2.014, 3.962, 7.461], [2.029, 5.973, 8.884], [7.958, 5.959, 10.248], [3.995, 7.986, 0.691], [5.983, 0.022, 2.065], [5.966, 2.015, 3.363], [4.027, 2.029, 4.732], [3.997, 0.0, 6.07], [5.974, 7.959, 7.526], [5.962, 2.016, 8.885], [3.967, 2.031, 10.244], [3.983, 3.998, 0.677], [5.984, 3.971, 1.994], [5.966, 5.974, 3.373], [3.967, 5.961, 4.736], [3.996, 3.994, 6.069], [5.976, 4.027, 7.462], [5.961, 5.974, 8.886], [4.024, 5.959, 10.245], [0.001, 0.001, 11.64], [2.016, 7.963, 12.971], [2.029, 2.012, 14.283], [7.965, 2.003, 15.66], [-0.003, 3.995, 11.646], [2.013, 4.025, 12.925], [2.03, 5.981, 14.283], [0.032, 5.989, 15.652], [3.994, 7.991, 11.579], [5.975, 0.031, 12.966], [5.96, 1.999, 14.295], [4.017, 2.003, 15.664], [3.998, 3.995, 11.59], [5.977, 3.964, 12.939], [5.96, 5.992, 14.285], [3.965, 5.988, 15.656], [0.03, 7.988, 17.009], [2.007, 7.995, 18.342], [2.005, 1.972, 19.697], [0.024, 1.996, 21.016], [7.986, 7.982, 22.316], [1.988, 7.961, 23.635], [1.969, 2.001, 24.971], [7.964, 1.996, 26.339], [7.97, 4.0, 17.018], [2.007, 3.989, 18.347], [2.005, 6.017, 19.685], [7.987, 5.993, 20.986], [0.004, 4.003, 22.316], [1.988, 4.025, 23.636], [1.97, 5.991, 24.969], [0.002, 5.995, 26.31], [3.964, 7.988, 16.968], [5.983, 7.96, 18.313], [5.985, 2.023, 19.685], [3.971, 1.996, 21.04], [4.0, 7.982, 22.341], [6.003, 7.989, 23.651], [6.021, 1.992, 24.971], [4.023, 1.996, 26.344], [4.015, 4.0, 16.976], [5.983, 4.026, 18.321], [5.985, 5.97, 19.682], [3.998, 5.993, 21.009], [3.992, 4.003, 22.34], [6.003, 3.996, 23.653], [6.02, 5.998, 24.969], [3.992, 5.996, 26.313], [0.023, 7.983, 27.645], [1.987, 7.987, 29.014], [1.99, 1.979, 30.35], [0.033, 2.02, 31.702], [7.964, 4.004, 27.635], [1.986, 3.997, 28.999], [1.989, 6.01, 30.358], [7.989, 5.968, 31.683], [3.972, 7.982, 27.693], [6.003, 7.96, 29.004], [6.002, 2.032, 30.363], [3.963, 2.021, 31.678], [4.02, 4.005, 27.682], [6.003, 4.025, 28.988], [6.001, 5.96, 30.362], [3.996, 5.968, 31.66]]}, "run_times": ["r²SCAN+rVV10 relaxation of a strained layer in VASP, 2 runs (32 atoms): 745 to 1,088 s each on 16 vCPUs (AMD EPYC, Intel Xeon).", "r²SCAN and HSE06 levels of a strained layer in VASP, 2 runs (32 atoms): 601 to 1,509 s each on 16 vCPUs (AMD EPYC).", "r²SCAN levels of a strained layer, without and with spin–orbit coupling, in VASP, 2 runs (32 atoms): 301 to 474 s each on 16 vCPUs (AMD EPYC, Intel Xeon).", "r²SCAN relaxation of the superlattice in VASP (96 atoms): 3,268 s on 60 vCPUs (Intel Xeon)."]}